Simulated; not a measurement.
{"formula": "Sr7Ir4O19", "space_group": "P-1", "property": "band gap and magnetic moments under pressure", "method": {"name": "r²SCAN, from cells of slightly less and more volume with the shape and atoms relaxed, at 0 K", "program": "dft", "known_error": "In our tests of r²SCAN on nine mostly stiff crystals without moments, the gap's dE/d ln V was on average 1.0 eV from the measured one and its dE/dP 7 meV per GPa, though a soft crystal's error per GPa can be many times that, and those tests say nothing of a magnet's slopes."}, "notes": ["The slopes leave out spin–orbit coupling, which can change them.", "The remaining notes are on the crystal's structure and ground state.", "With spin–orbit coupling a gap in r²SCAN is usually too narrow, so it needn't be nearer the real one than the gap without.", "The magnetic orders were compared without spin–orbit coupling, which is strong on Ir, and can change which is lowest.", "r²SCAN can choose the wrong magnetic order, or give one to a crystal that really has none."], "caution": "The crystal's structure or ground state is in some doubt; see the notes after the results.", "structure": {"cell": {"a": 5.528, "b": 7.363, "c": 10.489, "alpha": 97.71, "beta": 90.8, "gamma": 111.53}, "sites": [["Sr", "1a", 0, 0, 0], ["Sr", "2i", 0.087, 0.1628, 0.6634], ["Sr", "2i", 0.2887, 0.5845, 0.9095], ["Sr", "2i", 0.3593, 0.7116, 0.5433], ["Ir", "2i", 0.1695, 0.3376, 0.2801], ["Ir", "2i", 0.4698, 0.9328, 0.179], ["O", "1d", 0.5, 0, 0], ["O", "2i", 0.0072, 0.4964, 0.663], ["O", "2i", 0.1179, 0.2138, 0.4369], ["O", "2i", 0.1248, 0.7696, 0.1323], ["O", "2i", 0.1607, 0.8851, 0.7872], ["O", "2i", 0.1849, 0.397, 0.1108], ["O", "2i", 0.3755, 0.1695, 0.2162], ["O", "2i", 0.3975, 0.2619, 0.8739], ["O", "2i", 0.4524, 0.9084, 0.3546], ["O", "2i", 0.4909, 0.5245, 0.3465]], "relaxed_in": "r²SCAN", "starting_structure": "a guess, made by putting other elements into another crystal's structure, and relaxing or resizing it with learned potentials"}, "values": {"gap_slope_with_pressure_meV_per_GPa": -10.0, "gap_slope_with_log_volume_eV": 1.07, "least_direct_gap_slope_with_log_volume_eV": 1.31, "log_moment_slope_with_log_volume": 0.38, "hydrostatic_bulk_modulus_GPa": 107}, "ground_state": {"method": "r²SCAN", "program": "dft", "energy_above_hull_meV_per_atom": 0, "band_gap_eV": 0.77, "band_gap_with_spin_orbit_eV": 0.58, "magnetic_order": "antiferromagnetic"}, "notes_on_the_results": {"notes": ["With 2% less and more volume (steps of 0.02 in ln V), and the shape and atoms relaxed, in the same magnetic order, the pressure changes by +2.26 and −2.03 GPa, which is a bulk modulus of 107 GPa. Each 1% of volume changes a by 0.27%, b by 0.37% and c by 0.31%, and the angles too.", "The r²SCAN gap changes by −23 meV when squeezed and by +20 meV when stretched, so dE/d ln V is 1.07 eV and dE/dP is −10.0 meV per GPa.", "The least direct gap changes by −28 meV when squeezed and by +24 meV when stretched, so its dE/d ln V is 1.31 eV and its dE/dP is −12.2 meV per GPa.", "The integral of the spin density's size, which is 0.36 μB per atom, changes by −0.78% when squeezed and by +0.76% when stretched, so d ln m/d ln V is 0.38.", "The remaining notes are on the crystal's structure and ground state.", "The crystal's relaxation began in space group C2/m with 30 atoms in the primitive cell, and didn't keep that symmetry.", "The ground state's band edges weren't searched for again with spin–orbit coupling, so its gap with that may be too wide.", "Without a U, the gap in r²SCAN of a compound with moments on an open d shell can be several times too narrow."]}, "run_times": {"this_property": ["r²SCAN relaxation in a fixed cell, 9 runs (60 atoms, 60 k-points, spin-polarised): from 95 s (3 steps) to 3.3 min (5 steps) on 16 vCPUs (AMD EPYC), summing to 23 min.", "r²SCAN single point with band energies, 3 runs (60 atoms, 60 k-points, bands at 66 k-points, spin-polarised): 2.8 to 3.7 min each on 16 vCPUs, summing to 9.5 min.", "Together these used 8.7 vCPU-hours."]}}